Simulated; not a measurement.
{"formula": "NaFeIn2F6", "space_group": "Fm-3m", "property": "magnetic ordering temperature, exchange couplings and magnons", "method": {"name": "r²SCAN+U (U = 2.5 eV on Fe) fit to collinear orders' energies, with a classical Monte Carlo", "program": "The DFT code and UppASD 6.0.2", "known_error": "On oxides and fluorides with a U it was mostly too low, and came within a quarter of the measured ordering temperature for 7 of 9 in our first test but only 1 of 11 in a second, where it gave 0.1 to 2 times the measured one, and it was far too high for a ferromagnetic iodide."}, "notes": ["These values belong to the calculated collinear order, which may well not be the real one, and another order would have others.", "The couplings are from the energies of collinear orders, with the relaxed crystal held. 10 runs were made, in cells of up to 40 atoms. The k-meshes have 16 to 36 points.", "The model leaves out anisotropy, which can hold a collinear order against a small gain.", "The Curie–Weiss temperature is much rougher than an ordering temperature, and can have the wrong sign where couplings compete.", "A coupling's neighbours are the number of such pairs that an atom of its first site has, on average.", "With the same couplings, quantum spins S would have mean-field and Curie–Weiss temperatures (S + 1)/S times as large as these classical ones.", "With a U the couplings and magnons may still be too strong. Classical spins order too low, which can hide that in the temperature.", "The remaining notes are on the crystal's structure and ground state.", "In our tests on five chlorides and bromides, the gap in r²SCAN with a U was up to 1.5 eV too narrow. We have tested no fluoride, whose gap may be several eV too narrow.", "r²SCAN+U can choose the wrong magnetic order, or give one to a crystal that really has none."], "caution": "Some of these results are doubtful; see the notes after them.", "values": {"neel_temperature_K": null, "mean_field_temperature_K": null, "curie_weiss_temperature_K": -5.6, "model_keeps_the_order": false, "magnon_bandwidth_meV": null, "mean_spins_with_what_they_induce_μB": {"Fe": 5.0}, "chief_couplings": [{"pair": "Fe–Fe", "distance_Å": 5.98, "neighbours": 12, "spins": "67% opposed", "J_meV": -0.12}, {"pair": "Fe–Fe", "distance_Å": 8.45, "neighbours": 6, "spins": "parallel", "J_meV": -0.01}]}, "structure": {"cell": {"a": 8.451}, "sites": [["Na", "4a", 0, 0, 0], ["Fe", "4b", 0.5, 0.5, 0.5], ["In", "8c", 0.25, 0.25, 0.25], ["F", "24e", 0.2695, 0, 0]], "relaxed_in": "r²SCAN+U (U = 2.5 eV on Fe)", "starting_structure": "a calculated one from the Alexandria database"}, "ground_state": {"method": "r²SCAN+U", "program": "dft", "energy_above_hull_meV_per_atom": 122, "magnetic_order": "antiferromagnetic"}, "notes_on_the_results": {"notes": ["They are fitted to E = −Σ J e·e over pairs of unit vectors, so a positive J favours parallel spins. There are 2 couplings, out to 8.5 Å, which take in those of longer bonds. The fit misses the energies by 0.00 meV per spin, where those energies span 0.96 meV per spin.", "All of one atom's couplings add up to: Fe +0.43 meV. In such a sum each counts as positive where it favours this order. In the model, parallel spins lie 0.94 meV per spin above this order, with the structure held.", "Cooled in UppASD, the model ends in another collinear order, 0.01 meV per spin below this order. That gain is 6.0% of the cooled state's energy. In that state the Fe–Fe pairs at 5.98 Å that are opposed in this order have a mean cosine of −0.50, and the Fe–Fe pairs at 5.98 Å that are parallel in this order have a mean cosine of 0.00.", "In a classical Monte Carlo (UppASD) the cooled state orders at 0.65 K, against 1.8 K in mean field. Since that state isn't the collinear order that was calculated, neither of its temperatures is given as a value."]}, "run_times": {"this_property": ["r²SCAN+U single point, 6 runs (spin-polarised): from 16 s to 35 s (both of those: 40 atoms, 16 k-points) on 4 vCPUs (Intel Xeon), summing to 2.1 min.", "r²SCAN+U single point, 4 runs (40 atoms, 16 k-points, spin-polarised): 16 to 21 s each on 16 vCPUs (Intel Xeon), summing to 74 s.", "UppASD, classical Heisenberg Monte Carlo temperature scan with the model's ground state (2 spins and 18 couplings per cell, supercells of some thousands of spins): 28 s on 16 vCPUs (Intel Xeon).", "Together these used 35 vCPU-minutes."]}}